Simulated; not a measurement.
{"series": "surface segregation, as the crystal changes (dopant: Sb; its sublattice: anion sites; face: (110); cover: none)", "what_changes": "the crystal", "about": "These values are gathered from the members' own records, and the series may have further members that aren't given here. A pair of members is compared in the methods that have both. The methods disagree on it if two put it in opposite orders, each by more than any stated margin, and it's otherwise too close to tell if one is within that margin. Signs are counted likewise. A percentage is null where the mean size is within the margin. Agreement between methods doesn't show that they're right.", "quantities": [{"quantity": "the segregation energy from a deep layer to the lowest site in the outermost layer of the atoms that it replaces, with any cover left in place, in eV", "methods_and_checks": ["Plane-wave PAW DFT on slabs in the DFT code, with no zero-point terms. The structures were relaxed with r²SCAN+rVV10, and any other method is a single point on those. This sort of step missed our check against measurements. Against 6 measured segregation enthalpies on Si(001) and Ge(001), r²SCAN+rVV10 was off by 0.29 eV on average (53% of their mean size), and too low in 4. On the same structures the error was 0.30 eV (53%) in HSE06-D3(BJ), 0.26 eV (47%) in rev-vdW-DF2, 0.28 eV (51%) in RPBE. Of 9 differences over 0.3 eV between those cases, r²SCAN+rVV10 had the right sign in 8, and was off by 0.39 eV (72%) on average. The references are all one laboratory's, from growth that may not have reached equilibrium, and no compound was checked. RPBE has no dispersion term, so can put a state that dispersion binds, as it does a large adsorbed molecule, far too high. The methods' agreement is therefore also counted without it. "], "members": [{"member": "AlAs", "r²SCAN+rVV10": -0.45, "HSE06-D3(BJ)": -0.38, "rev-vdW-DF2": -0.45, "RPBE": -0.46, "ωB97M-V": -0.4}, {"member": "GaAs", "r²SCAN+rVV10": -0.39, "HSE06-D3(BJ)": -0.32, "rev-vdW-DF2": -0.39, "RPBE": -0.41, "ωB97M-V": -0.34}, {"member": "InAs", "r²SCAN+rVV10": -0.33, "HSE06-D3(BJ)": -0.27, "rev-vdW-DF2": -0.32, "RPBE": -0.33, "ωB97M-V": -0.28}, {"member": "InP", "r²SCAN+rVV10": -0.68, "HSE06-D3(BJ)": -0.6, "rev-vdW-DF2": -0.7, "RPBE": -0.73, "ωB97M-V": -0.62}], "agreement": {"margin": 0.03, "all methods but RPBE": {"on_each_member's_sign": {"agree": 4, "disagree": 0}, "on_each_pair's_order": {"agree": 6, "disagree": 0}}, "all methods": {"on_each_member's_sign": {"agree": 4, "disagree": 0}, "on_each_pair's_order": {"agree": 6, "disagree": 0}}, "HSE06-D3(BJ) against r²SCAN+rVV10": {"on_each_member's_sign": {"agree": 4, "disagree": 0}, "on_each_pair's_order": {"agree": 6, "disagree": 0}, "mean_difference": 0.07, "mean_absolute_difference_as_percent_of_the_mean_size": 15.1, "mean_absolute_difference_in_changes_between_members_as_percent_of_their_mean_size": 5.4}, "rev-vdW-DF2 against r²SCAN+rVV10": {"on_each_member's_sign": {"agree": 4, "disagree": 0}, "on_each_pair's_order": {"agree": 6, "disagree": 0}, "mean_difference": -0.0025, "mean_absolute_difference_as_percent_of_the_mean_size": 1.6, "mean_absolute_difference_in_changes_between_members_as_percent_of_their_mean_size": 8.1}, "ωB97M-V against r²SCAN+rVV10": {"on_each_member's_sign": {"agree": 4, "disagree": 0}, "on_each_pair's_order": {"agree": 6, "disagree": 0}, "mean_difference": 0.0525, "mean_absolute_difference_as_percent_of_the_mean_size": 11.4, "mean_absolute_difference_in_changes_between_members_as_percent_of_their_mean_size": 2.7}, "RPBE against r²SCAN+rVV10": {"on_each_member's_sign": {"agree": 4, "disagree": 0}, "on_each_pair's_order": {"agree": 6, "disagree": 0}, "mean_difference": -0.02, "mean_absolute_difference_as_percent_of_the_mean_size": 4.3, "mean_absolute_difference_in_changes_between_members_as_percent_of_their_mean_size": 14.4}}}, {"quantity": "the segregation energy from a deep layer to the lowest site in the second outermost layer of the atoms that it replaces, with any cover left in place, in eV", "methods_and_checks": ["Plane-wave PAW DFT on slabs in the DFT code, with no zero-point terms. The structures were relaxed with r²SCAN+rVV10, and any other method is a single point on those. This sort of step missed our check against measurements. Against 6 measured segregation enthalpies on Si(001) and Ge(001), r²SCAN+rVV10 was off by 0.29 eV on average (53% of their mean size), and too low in 4. On the same structures the error was 0.30 eV (53%) in HSE06-D3(BJ), 0.26 eV (47%) in rev-vdW-DF2, 0.28 eV (51%) in RPBE. Of 9 differences over 0.3 eV between those cases, r²SCAN+rVV10 had the right sign in 8, and was off by 0.39 eV (72%) on average. The references are all one laboratory's, from growth that may not have reached equilibrium, and no compound was checked. RPBE has no dispersion term, so can put a state that dispersion binds, as it does a large adsorbed molecule, far too high. The methods' agreement is therefore also counted without it. "], "members": [{"member": "AlAs", "r²SCAN+rVV10": -0.07, "HSE06-D3(BJ)": -0.05, "rev-vdW-DF2": -0.07, "RPBE": -0.07, "ωB97M-V": -0.05}, {"member": "GaAs", "r²SCAN+rVV10": -0.06, "HSE06-D3(BJ)": -0.04, "rev-vdW-DF2": -0.08, "RPBE": -0.08, "ωB97M-V": -0.04}, {"member": "InAs", "r²SCAN+rVV10": -0.05, "HSE06-D3(BJ)": -0.03, "rev-vdW-DF2": -0.05, "RPBE": -0.05, "ωB97M-V": -0.03}, {"member": "InP", "r²SCAN+rVV10": -0.09, "HSE06-D3(BJ)": -0.06, "rev-vdW-DF2": -0.11, "RPBE": -0.1, "ωB97M-V": -0.07}], "agreement": {"margin": 0.03, "all methods but RPBE": {"on_each_member's_sign": {"agree": 3, "disagree": 0, "too_close_to_tell": 1}, "on_each_pair's_order": {"agree": 0, "disagree": 0, "too_close_to_tell": 6}}, "all methods": {"on_each_member's_sign": {"agree": 3, "disagree": 0, "too_close_to_tell": 1}, "on_each_pair's_order": {"agree": 0, "disagree": 0, "too_close_to_tell": 6}}, "HSE06-D3(BJ) against r²SCAN+rVV10": {"on_each_member's_sign": {"agree": 3, "disagree": 0, "too_close_to_tell": 1}, "on_each_pair's_order": {"agree": 0, "disagree": 0, "too_close_to_tell": 6}, "mean_difference": 0.0225, "mean_absolute_difference_as_percent_of_the_mean_size": 33.3, "mean_absolute_difference_in_changes_between_members_as_percent_of_their_mean_size": null}, "rev-vdW-DF2 against r²SCAN+rVV10": {"on_each_member's_sign": {"agree": 4, "disagree": 0}, "on_each_pair's_order": {"agree": 1, "disagree": 0, "too_close_to_tell": 5}, "mean_difference": -0.01, "mean_absolute_difference_as_percent_of_the_mean_size": 14.8, "mean_absolute_difference_in_changes_between_members_as_percent_of_their_mean_size": null}, "ωB97M-V against r²SCAN+rVV10": {"on_each_member's_sign": {"agree": 3, "disagree": 0, "too_close_to_tell": 1}, "on_each_pair's_order": {"agree": 1, "disagree": 0, "too_close_to_tell": 5}, "mean_difference": 0.02, "mean_absolute_difference_as_percent_of_the_mean_size": 29.6, "mean_absolute_difference_in_changes_between_members_as_percent_of_their_mean_size": null}, "RPBE against r²SCAN+rVV10": {"on_each_member's_sign": {"agree": 4, "disagree": 0}, "on_each_pair's_order": {"agree": 1, "disagree": 0, "too_close_to_tell": 5}, "mean_difference": -0.0075, "mean_absolute_difference_as_percent_of_the_mean_size": 11.1, "mean_absolute_difference_in_changes_between_members_as_percent_of_their_mean_size": null}}}]}